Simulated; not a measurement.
{"formula": "Zn4B6O12Te", "space_group": "I-43m", "property": "electronic permittivity and Born charges", "method": {"name": "HSE06 perturbation theory, with the ions held, on the structure from r²SCAN", "program": "dft", "known_error": "In our tests of HSE06 on 19 crystals without moments, the electronic permittivity was typically 2% from the measured one, and at worst 35% too low."}, "notes": ["The indices and the reflectance, at normal incidence, hold well below the gap and above the vibrations, and the polarisability is by Clausius and Mossotti's relation.", "Tensors have x along a and y in the plane of a and b, and a Born tensor is that of the atom at its site's listed position, with a row for each direction of the field.", "The structure's stability wasn't tested in HSE06.", "The values leave out spin–orbit coupling.", "The remaining notes are on the crystal's structure and ground state.", "The gap in r²SCAN is typically 20 to 30% too narrow, by our tests.", "With spin–orbit coupling a gap in r²SCAN is usually too narrow, so it needn't be nearer the real one than the gap without."], "values": {"electronic_permittivity": 3.39, "refractive_index": 1.84, "principal_refractive_indices": [1.841, 1.841, 1.841], "birefringence": 0.0, "reflectance_below_the_gap": 0.088, "electronic_polarisability_Å3_per_formula_unit": 24.6, "electronic_permittivity_tensor": [[3.39, 0, 0], [0, 3.39, 0], [0, 0, 3.39]], "born_charges_e": [{"site": "Zn", "mean": 2.12, "tensor": [[2.12, 0.12, 0.12], [0.12, 2.12, 0.12], [0.12, 0.12, 2.12]]}, {"site": "B", "mean": 2.64, "tensor": [[2.6, 0, 0], [0, 2.67, -0.16], [0, 0.16, 2.67]]}, {"site": "O", "mean": -1.96, "tensor": [[-1.96, 0.69, -0.07], [0.69, -1.96, -0.07], [0.04, 0.04, -1.96]]}, {"site": "Te", "mean": -0.8}]}, "structure": {"cell": {"a": 7.751}, "sites": [["Zn", "8c", 0.1872, 0.1872, 0.1872], ["B", "12d", 0.25, 0.5, 0], ["O", "24g", 0.145, 0.145, 0.4334], ["Te", "2a", 0, 0, 0]], "relaxed_in": "r²SCAN", "starting_structure": "a guess, made by putting other elements into another crystal's structure, and relaxing or resizing it with learned potentials"}, "ground_state": {"method": "r²SCAN", "program": "dft", "energy_above_hull_meV_per_atom": 1, "magnetic_order": "none"}, "run_times": {"this_property": ["HSE06 single point (23 atoms, 3×3×3 k-mesh): 24 s on 16 vCPUs (Intel Xeon).", "HSE06 DFPT permittivity and Born charges with their ground state (23 atoms, 3×3×3 k-mesh, further k-points of its own for the field's response): 1.7 min on 16 vCPUs (Intel Xeon).", "Together these used 33 vCPU-minutes."]}}